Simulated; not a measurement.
{"material": "amorphous La₅₇Zr₄₃ oxynitride with 40% N", "family": "amorphous high-κ oxides", "design": {"base": "La", "second": "Zr", "second_percent": 43, "third": null, "third_percent": 0, "fourth": null, "fourth_percent": 0, "nitrogen": 40}, "nominal_atomic_percent": {"La": 23.46, "N": 23.53, "O": 35.3, "Zr": 17.7}, "method": "One cell of this glass, which learned potentials quenched from the melt and DFT then relaxed. One cell's values scatter about the glass's. Springs kept the hot anions from pairing. So fast a quench leaves more disorder than a real glass has, and the composition may really crystallise or unmix. VASP then calculated the cells in r²SCAN+rVV10 at one k-point, without spin. A cell counts as relaxed if no force is over 0.15 eV/Å. A learned potential proposes how the ions follow a strain or a field, and directions in which it slides are pinned. That can leave one cell's modulus a fifth too high. The moduli are Voigt's averages, an upper bound. Neighbours are counted within 1.32 times the cation's usual distance to its three nearest anions, and their means are over the cations. The mean bond length averages each kind of bond's median. The formation energy is from the elements' crystals and molecules, whose runs had their own cutoff and k-meshes, with no correction. The electrons' responses are plain r²SCAN's. The spectrum is of independent electrons on a finer mesh, with the empty bands raised by HSE06's shift. Tauc's line is fitted where α is 30,000 to 200,000 per cm, and no gap is given where it ends well below the cells' lowest transitions. The index is at 633 nm, from ε∞ in a finite field, with that spectrum's dispersion.", "check_against_measurements": {"summary": "Against measurements on dense films and bulk glasses of oxides and oxynitrides, this method's mean error, and its root-mean-square error in a change, were: density 1% low and 5% (45 cases); Young's modulus 18% low and 21% (29 cases); index 1% high and 3% (34 cases); dielectric constant κ 3% low and 37% (76 cases); Tauc gap 13% low and 23% (31 cases, and 1 with no value). Over amorphous materials of all sorts, they were 1% high and 2% for 50 bond lengths, and 1% high and 13% for 53 coordination numbers. No formation energy or thermal conductivity was compared.", "properties": {"density": {"bar": "met", "least_change_taken_as_resolved": "12%"}, "Young's modulus": {"bar": "missed, with an error in a change of 21% (23% among films), against a bar of 11% and 64% for predicting no change", "least_change_taken_as_resolved": "26%"}, "refractive index": {"bar": "missed, with an error in a change of 4.1% among films, against a bar of 3.5% and 19% for predicting no change", "least_change_taken_as_resolved": "7%"}, "dielectric constant κ": {"bar": "missed, with an error in a change of 37% (45% among films), against a bar of 15% and 90% for predicting no change", "least_change_taken_as_resolved": "57%"}, "Tauc gap": {"bar": "missed, with an error in a change of 23%, against a bar of 9% and 39% for predicting no change", "least_change_taken_as_resolved": "26%"}, "mean bond length": {"bar": "missed, with an error in a change of 2.7% among films, against a bar of 2% and 22% for predicting no change", "least_change_taken_as_resolved": "4%"}, "mean coordination number": {"bar": "missed, with an error in a change of 13% (15% among films), against a bar of 10% and 69% for predicting no change", "least_change_taken_as_resolved": "17%"}}}, "known_limit": "In the comparison with measurements, five of nine films with much La or Zr had a calculated κ of 1.6 to 1.8 times the measured one, though two of LaLuO₃ had a third too little. So a rise in κ that comes from adding either may not be real.", "doubts": [], "atoms_in_the_cell": {"La": 24, "N": 24, "O": 36, "Zr": 18}, "density_g_per_cm3": 6.015, "youngs_modulus_gpa": 93.706, "mean_coordination": 6.167, "mean_bond_length_angstrom": 2.385, "formation_energy_ev_per_atom": -2.812, "static_dielectric_constant": 33.22, "refractive_index": 2.43, "tauc_gap_ev": 3.074, "bulk_modulus_gpa": 89.432, "shear_modulus_gpa": 35.351, "electronic_dielectric_constant": 5.501, "hse06_gap_between_levels_at_gamma_ev": 2.987, "failures": [], "structure_from_the_learned_potential": {"cubic_cell_side_angstrom": 11.796, "positions_angstrom": {"La": [[7.702, 0.294, 10.957], [0.903, 10.02, 1.197], [8.464, 6.965, 4.336], [6.227, 11.691, 6.885], [7.068, 3.122, 4.647], [2.053, 3.569, 4.277], [4.263, 0.357, 9.828], [10.402, 1.244, 1.968], [0.659, 3.845, 0.896], [11.675, 6.626, 2.501], [9.949, 9.836, 7.383], [2.807, 8.627, 3.639], [4.698, 9.501, 0.475], [5.813, 5.984, 9.754], [0.427, 11.007, 4.68], [0.853, 6.971, 6.422], [2.388, 3.756, 9.701], [9.297, 6.141, 7.802], [9.802, 3.704, 10.388], [4.898, 5.997, 4.161], [1.822, 10.187, 8.021], [4.561, 8.152, 6.978], [0.54, 7.187, 10.134], [5.501, 3.274, 0.221]], "N": [[4.991, 5.524, 0.372], [5.112, 7.853, 2.457], [3.08, 2.434, 11.539], [7.111, 2.664, 2.131], [9.278, 7.837, 9.812], [0.272, 2.871, 10.476], [10.988, 5.799, 0.092], [8.587, 7.568, 1.909], [10.764, 0.027, 11.342], [8.592, 11.474, 6.332], [2.134, 5.304, 2.351], [2.506, 8.286, 0.936], [11.617, 2.776, 6.208], [6.154, 7.676, 5.197], [6.375, 0.474, 4.455], [10.792, 8.769, 0.534], [8.038, 9.587, 3.813], [2.345, 0.894, 5.444], [4.107, 1.639, 2.804], [11.554, 0.019, 6.968], [9.097, 2.368, 8.322], [7.012, 5.35, 3.11], [9.313, 1.925, 4.552], [6.457, 7.807, 11.375]], "O": [[1.226, 9.335, 5.965], [7.657, 4.861, 8.955], [4.449, 10.061, 5.104], [7.509, 2.659, 10.757], [0.338, 5.323, 4.752], [10.07, 7.732, 6.292], [5.335, 0.739, 0.337], [1.913, 0.825, 8.989], [2.072, 5.578, 11.076], [0.978, 1.141, 1.124], [11.523, 5.953, 8.381], [2.721, 11.191, 11.561], [9.925, 3.135, 0.827], [5.051, 10.699, 2.464], [2.167, 7.889, 8.301], [8.368, 9.917, 11.791], [2.577, 3.324, 7.331], [3.04, 7.088, 5.336], [10.429, 10.927, 3.048], [8.696, 10.557, 9.278], [4.928, 3.54, 9.26], [7.972, 5.322, 0.19], [4.455, 3.883, 5.088], [0.541, 8.684, 3.284], [5.939, 10.45, 10.436], [6.156, 2.571, 6.846], [6.418, 7.945, 8.446], [4.689, 5.736, 7.538], [6.391, 0.893, 8.971], [4.224, 10.653, 7.997], [0.092, 2.951, 3.138], [2.321, 11.001, 3.081], [8.08, 11.741, 1.955], [9.914, 5.085, 3.075], [11.697, 9.533, 9.269], [8.962, 4.793, 5.664]], "Zr": [[3.077, 1.002, 1.125], [8.402, 11.631, 4.304], [9.053, 9.603, 1.909], [6.181, 0.81, 2.299], [9.94, 1.441, 6.678], [3.813, 0.134, 4.19], [10.571, 3.832, 4.712], [8.449, 4.31, 1.858], [7.185, 2.822, 8.702], [0.727, 0.974, 10.784], [9.378, 7.05, 11.766], [6.013, 9.273, 3.865], [4.502, 3.841, 7.111], [1.251, 1.584, 7.028], [3.129, 6.3, 0.867], [10.236, 9.934, 10.67], [7.324, 8.936, 9.946], [6.5, 6.717, 1.351]]}}, "structure_relaxed_by_dft": {"cubic_cell_side_angstrom": 11.758, "positions_angstrom": {"La": [[7.704, 0.297, 10.938], [0.869, 10.017, 1.191], [8.403, 6.936, 4.322], [6.258, 11.562, 6.913], [7.07, 3.125, 4.656], [2.086, 3.56, 4.282], [4.256, 0.455, 9.789], [10.341, 1.242, 1.99], [0.653, 3.844, 0.904], [11.682, 6.594, 2.562], [10.008, 9.691, 7.32], [2.876, 8.635, 3.493], [4.696, 9.513, 0.409], [5.786, 5.981, 9.697], [0.388, 10.964, 4.684], [0.893, 6.945, 6.417], [2.318, 3.746, 9.64], [9.383, 5.906, 7.729], [9.74, 3.695, 10.395], [4.855, 5.974, 4.112], [1.818, 10.217, 8.034], [4.525, 8.152, 6.951], [0.565, 7.203, 10.153], [5.444, 3.268, 0.282]], "N": [[4.987, 5.519, 0.313], [5.102, 7.825, 2.378], [3.08, 2.462, 11.537], [7.126, 2.604, 2.147], [9.34, 7.817, 9.752], [0.243, 2.862, 10.465], [10.991, 5.786, 0.092], [8.553, 7.529, 1.881], [10.636, 0.066, 11.322], [8.645, 11.381, 6.31], [2.179, 5.334, 2.366], [2.473, 8.279, 0.861], [11.517, 2.836, 6.273], [6.11, 7.659, 5.116], [6.386, 0.392, 4.453], [10.745, 8.755, 0.541], [8.025, 9.52, 3.798], [2.29, 0.924, 5.411], [4.078, 1.65, 2.805], [11.531, 0.098, 7.027], [9.078, 2.384, 8.328], [6.947, 5.306, 3.082], [9.354, 1.865, 4.509], [6.484, 7.761, 11.278]], "O": [[0.646, 9.298, 6.221], [7.603, 4.849, 8.888], [4.419, 10.047, 5.125], [7.44, 2.664, 10.735], [0.34, 5.301, 4.741], [9.924, 7.564, 6.274], [5.318, 0.693, 0.359], [1.927, 0.939, 8.966], [2.091, 5.571, 11.021], [0.947, 1.109, 1.101], [11.628, 5.912, 8.376], [2.692, 11.178, 11.473], [9.908, 3.139, 0.855], [4.944, 10.633, 2.46], [2.271, 7.937, 8.22], [8.31, 9.848, 11.736], [2.551, 3.397, 7.228], [2.99, 7.185, 5.28], [10.443, 10.848, 3.01], [8.687, 10.529, 9.218], [4.874, 3.465, 9.191], [7.985, 5.28, 0.166], [4.491, 3.873, 5.055], [0.596, 8.645, 3.335], [5.934, 10.406, 10.358], [6.155, 2.547, 6.814], [6.389, 7.954, 8.378], [4.679, 5.73, 7.47], [6.389, 0.882, 8.94], [4.2, 10.697, 7.977], [0.13, 2.921, 3.15], [2.272, 10.978, 3.123], [8.055, 11.655, 1.935], [9.879, 5.047, 3.073], [0.046, 9.593, 9.408], [8.873, 4.673, 5.622]], "Zr": [[3.06, 0.993, 1.12], [8.413, 11.567, 4.308], [9.022, 9.56, 1.881], [6.173, 0.796, 2.319], [9.913, 1.415, 6.712], [3.777, 0.161, 4.206], [10.56, 3.766, 4.693], [8.408, 4.29, 1.857], [7.155, 2.809, 8.673], [0.661, 0.957, 10.751], [9.374, 7.022, 11.717], [6.003, 9.273, 3.849], [4.493, 3.827, 7.083], [1.228, 1.629, 7.018], [3.14, 6.302, 0.842], [10.191, 9.92, 10.62], [7.324, 8.916, 9.86], [6.489, 6.705, 1.306]]}}, "run_times": ["melt and quench on the learned potential PET-MAD-S 1.6 (with VASP's single points, to correct its pressure), 6 runs (102 atoms): 4,625 to 8,087 s each on 4 vCPUs (AMD EPYC, Intel Xeon).", "r²SCAN+rVV10 relaxation in VASP, 6 runs (102 atoms): 1,019 to 2,460 s each on 16 vCPUs (AMD EPYC, Intel Xeon).", "r²SCAN response to a field in VASP, 4 runs (102 atoms): 2,271 to 6,468 s each on 16 vCPUs (AMD EPYC, Intel Xeon).", "r²SCAN+rVV10 force constants in VASP, 4 runs (102 atoms): 1,137 to 1,923 s each on 16 vCPUs (AMD EPYC, Intel Xeon).", "r²SCAN+rVV10 elastic constants in VASP, 6 runs (102 atoms): 1,908 to 3,944 s each on 16 vCPUs (AMD EPYC).", "HSE06 levels in VASP, 4 runs (102 atoms): 407 to 778 s each on 16 vCPUs (AMD EPYC, Intel Xeon).", "r²SCAN optical spectrum in VASP, 4 runs (102 atoms): 1,554 to 2,158 s each on 16 vCPUs (AMD EPYC).", "a step, with no result: 9,407 s on 16 vCPUs (AMD EPYC)."]}